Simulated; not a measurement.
{"film": "amorphous InGaZnO₄ of low density (5.53 g/cm³)", "defect": "none", "method": "Plane-wave PAW DFT in VASP 6.6.1, with the potentials In_d, Ga_d_GW, Zn, O and H, at 450 eV, in a periodic amorphous cell of about 72 metal atoms, made self-consistent at the one k-point (¼, ¼, ¼). Each run begins with a rough one in PBEsol, which in a charged cell gives a BRMIX warning, as it starts from neutral atoms. Every run is a single point at a structure that r²SCAN relaxed in our DFT code, in a cell that a learned potential had quenched. r²SCAN and LAK are meta-GGAs, and HSE06 is a screened hybrid. A shift is a core electron's binding energy, as XPS sees it, less its element's mean in the perfect cell. An initial-state shift has no hole, and is that of the depth of r²SCAN's 1s level, for the metals too. A shift with the hole comes from the cost in total energy of taking an electron from one atom's O 1s, In 3d, Ga 2p or Zn 2p shell and out of the cell, while the valence electrons relax, without spin, and the atoms and the other core electrons are held. That cost less the 1s level's depth is set against its mean over eight O, or two atoms of that metal, drawn at random from the perfect cell, and the difference is added to the initial-state shift. So a cell's drawn atoms of one element have the same mean shift in every method, and the methods' agreement on the metals is partly by construction. The crystals were relaxed in r²SCAN in VASP, and then run likewise. In, Ga and Zn count as bonded to O within 2.65, 2.35 and 2.5 Å, and to H within 2.45, 2.2 and 2.25, and H to O within 1.3.", "film's_making": "The film is modelled by 8 cubic, periodic and stoichiometric cells of 168 atoms, with no surface and no hydrogen of their own. A learned potential cooled each from a melt, at 10 K/ps from 1,900 to 700 K, in a swollen box that it then released, which left it less dense, with wider voids. r²SCAN relaxed the cells to zero pressure, though a cube keeps a shear stress of about 1 GPa, and aged them: it put a vacancy (neutral, and +2) or a proton at each O, or a hydride beside each metal atom, relaxed, undid that and relaxed again, and kept any form that was over 0.04 eV lower with no O–O or metal–metal bond. A wider search can still find lower ones. A sputtered or ALD film isn't made so, and its structure may differ.", "known_errors": "An initial-state shift can have the wrong sign beside a defect: in our first 450 or so defects, r²SCAN's hole added 0.4 to 1.0 eV at a hydroxyl, and took 0.3 to 1.0 eV from a metal with trapped electrons, 0.2 ± 0.1 from a hydride's metal and 0.1 ± 0.2 from an O beside a vacancy. Beside a charged defect that was alone, with no free carriers, the shifts would be roughly 0.2 eV higher for each positive charge and lower for each negative one, which can be 100% of them, and that isn't added. The few drawn atoms leave the zero of the shifts with a hole unsure by about 0.04 eV, or 8% of a shift of 0.5 eV. In five defects' cells, a cutoff of 600 eV or four k-points moved r²SCAN's shifts by at most 0.01 eV, or 2% of their mean size. Between gases, such shifts were within about 5% of those of PySCF with all electrons, though each metal had only two or three gases. No larger cell was tried, and no second code has repeated a film.", "lab_check": "Against hydroxyls' measured O 1s shifts in eight crystalline hydroxides and oxyhydroxides, r²SCAN's were 14% (0.16 eV) off on average, mostly too small, which passes our bar of 25%. LAK's and HSE06's were 12% off. In amorphous InGaZnO₄, ZnGa₂O₄ and ZnAl₂O₄, seven separations of O 1s from a metal's line, less the same in that metal's own oxide, were 92% (0.23 eV) off in r²SCAN, which misses that bar, though the sources themselves scatter by 0.1 to 0.3 eV. The shifts of metal–metal bonds in GaSe and InSe had the right sign and were 33% too small, but are too few for a test. No shift at a vacancy or a hydride was checked.", "series": "XPS shifts: perfect cells of amorphous InGaZnO₄ of low density (5.53 g/cm³)", "cell": {"name": "cell 8", "atoms": "In24 Ga24 Zn24 O96", "side_Å": 13.19, "film's_density_g/cm³": 5.53}, "atoms": [{"line": "In 3d of atom 4", "neighbours": "O at 2.07, 2.09, 2.10, 2.14 and 2.20 Å; nearest metal In at 3.27 Å", "initial-state_shift_in_r²SCAN_eV": -0.06, "shift_with_the_hole_eV": {"r²SCAN": -0.02, "LAK": -0.03, "HSE06": 0.0}}, {"line": "In 3d of atom 21", "neighbours": "O at 2.07, 2.07, 2.11, 2.28, 2.39 and 2.48 Å; nearest metal Zn at 3.10 Å", "initial-state_shift_in_r²SCAN_eV": -0.14, "shift_with_the_hole_eV": {"r²SCAN": -0.18, "LAK": -0.16, "HSE06": -0.19}}, {"line": "Ga 2p of atom 35", "neighbours": "O at 1.81, 1.84, 1.86 and 1.89 Å; nearest metal Zn at 3.12 Å", "initial-state_shift_in_r²SCAN_eV": 0.3, "shift_with_the_hole_eV": {"r²SCAN": 0.29, "LAK": 0.3, "HSE06": 0.29}}, {"line": "Ga 2p of atom 39", "neighbours": "O at 1.82, 1.83, 1.85 and 1.87 Å; nearest metal Ga at 2.89 Å", "initial-state_shift_in_r²SCAN_eV": 0.23, "shift_with_the_hole_eV": {"r²SCAN": 0.24, "LAK": 0.23, "HSE06": 0.24}}, {"line": "Zn 2p of atom 49", "neighbours": "O at 1.96, 1.96, 1.96, 2.06 and 2.50 Å; nearest metal Ga at 2.95 Å", "initial-state_shift_in_r²SCAN_eV": -0.38, "shift_with_the_hole_eV": {"r²SCAN": -0.33, "LAK": -0.32, "HSE06": -0.32}}, {"line": "Zn 2p of atom 61", "neighbours": "O at 1.89, 1.95, 2.01 and 2.02 Å; nearest metal In at 2.93 Å", "initial-state_shift_in_r²SCAN_eV": -0.33, "shift_with_the_hole_eV": {"r²SCAN": -0.38, "LAK": -0.39, "HSE06": -0.39}}, {"line": "O 1s of atom 88", "neighbours_(and_how_many_O_each_metal_has)": "Ga at 1.82 Å (4 O), Ga at 1.83 Å (4 O), In at 2.10 Å (5 O)", "initial-state_shift_in_r²SCAN_eV": 0.06, "shift_with_the_hole_eV": {"r²SCAN": 0.32, "LAK": 0.31, "HSE06": 0.35}}, {"line": "O 1s of atom 108", "neighbours_(and_how_many_O_each_metal_has)": "Ga at 1.96 Å (4 O), In at 2.21 Å (5 O), In at 2.21 Å (5 O), In at 2.23 Å (6 O)", "initial-state_shift_in_r²SCAN_eV": 0.62, "shift_with_the_hole_eV": {"r²SCAN": 0.38, "LAK": 0.41, "HSE06": 0.43}}, {"line": "O 1s of atom 110", "neighbours_(and_how_many_O_each_metal_has)": "Ga at 1.83 Å (4 O), Ga at 1.85 Å (4 O), Zn at 2.06 Å (4 O)", "initial-state_shift_in_r²SCAN_eV": 0.09, "shift_with_the_hole_eV": {"r²SCAN": 0.2, "LAK": 0.22, "HSE06": 0.2}}, {"line": "O 1s of atom 116", "neighbours_(and_how_many_O_each_metal_has)": "Ga at 1.84 Å (4 O), Zn at 1.92 Å (4 O), In at 2.07 Å (5 O)", "initial-state_shift_in_r²SCAN_eV": 0.41, "shift_with_the_hole_eV": {"r²SCAN": 0.49, "LAK": 0.52, "HSE06": 0.51}}, {"line": "O 1s of atom 117", "neighbours_(and_how_many_O_each_metal_has)": "Zn at 1.98 Å (5 O), Zn at 1.99 Å (4 O), Zn at 2.04 Å (4 O), In at 2.05 Å (5 O)", "initial-state_shift_in_r²SCAN_eV": 0.12, "shift_with_the_hole_eV": {"r²SCAN": -0.02, "LAK": -0.06, "HSE06": -0.02}}, {"line": "O 1s of atom 154", "neighbours_(and_how_many_O_each_metal_has)": "Ga at 1.84 Å (4 O), Zn at 1.89 Å (4 O), Zn at 1.95 Å (4 O)", "initial-state_shift_in_r²SCAN_eV": -0.03, "shift_with_the_hole_eV": {"r²SCAN": 0.04, "LAK": 0.05, "HSE06": 0.0}}, {"line": "O 1s of atom 161", "neighbours_(and_how_many_O_each_metal_has)": "Ga at 1.81 Å (4 O), In at 2.09 Å (5 O), In at 2.15 Å (5 O), Zn at 2.37 Å (5 O)", "initial-state_shift_in_r²SCAN_eV": 0.04, "shift_with_the_hole_eV": {"r²SCAN": 0.09, "LAK": 0.09, "HSE06": 0.11}}, {"line": "O 1s of atom 167", "neighbours_(and_how_many_O_each_metal_has)": "Zn at 1.95 Å (4 O), Zn at 1.96 Å (5 O), In at 2.21 Å (6 O), In at 2.28 Å (6 O)", "initial-state_shift_in_r²SCAN_eV": -0.59, "shift_with_the_hole_eV": {"r²SCAN": -0.79, "LAK": -0.83, "HSE06": -0.85}}], "initial-state_shifts_of_all_its_atoms_in_r²SCAN_eV": {"In": {"atoms": 24, "standard_deviation": 0.31, "least": -0.69, "most": 0.53, "mean_by_neighbours,_where_three_or_more_have_them": {"the 13 with 5 O": 0.09, "the 10 with 6 O": -0.09}}, "Ga": {"atoms": 24, "standard_deviation": 0.29, "least": -0.58, "most": 0.53, "mean_by_neighbours,_where_three_or_more_have_them": {"the 20 with 4 O": -0.02, "the 4 with 5 O": 0.11}}, "Zn": {"atoms": 24, "standard_deviation": 0.31, "least": -0.62, "most": 0.52, "mean_by_neighbours,_where_three_or_more_have_them": {"the 20 with 4 O": -0.02, "the 3 with 5 O": 0.04}}, "O": {"atoms": 96, "standard_deviation": 0.4, "least": -1.12, "most": 1.15, "mean_by_neighbours,_where_three_or_more_have_them": {"the 11 with Ga2Zn": 0.21, "the 7 with GaZn2": -0.26, "the 4 with GaZn3": 0.24, "the 4 with In2Ga": 0.07, "the 3 with In2Ga2": 0.3, "the 3 with In2GaZn": -0.14, "the 8 with In2Zn": -0.34, "the 3 with In2Zn2": -0.22, "the 3 with In3": -0.43, "the 3 with In3Ga": 0.23, "the 8 with In3Zn": -0.15, "the 3 with In4": -0.03, "the 8 with InGa2": 0.36, "the 6 with InGa2Zn": 0.45, "the 11 with InGaZn": -0.16, "the 4 with InGaZn2": 0.07, "the 3 with InZn2": -0.63}}}, "mean_binding_energy_of_O_1s_less_a_metal_line's,_less_the_same_in_its_crystalline_oxide_eV": {"In 3d, against In₂O₃": {"r²SCAN": 0.22, "LAK": 0.23, "HSE06": 0.19}, "Ga 2p, against β-Ga₂O₃": {"r²SCAN": -0.32, "LAK": -0.28, "HSE06": -0.35}, "Zn 2p, against ZnO": {"r²SCAN": -0.2, "LAK": -0.15, "HSE06": -0.13}}, "mean_seconds_for_one_hole_on_16_vCPUs,_with_the_last_two_starting_from_r²SCAN's_orbitals": {"the start in PBEsol": 258, "r²SCAN": 424, "LAK": 523, "HSE06": 2745}, "run_times": ["r²SCAN ground state, with core levels and field gradients, in VASP (168 atoms): 925 s on 16 vCPUs (AMD EPYC).", "single points with a core hole in r²SCAN, then LAK, then HSE06, in VASP, 14 runs (168 atoms): 2,784 to 5,612 s each on 16 vCPUs (AMD EPYC, Intel Xeon).", "LAK ground state, with core levels and field gradients, in VASP (168 atoms): 1,311 s on 16 vCPUs (Intel Xeon).", "HSE06 ground state, with core levels and field gradients, in VASP (168 atoms): 3,405 s on 16 vCPUs (AMD EPYC)."]}